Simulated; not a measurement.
{"formula": "Nb7Ga3", "space_group": "C2/m", "property": "Bader charges", "method": {"name": "r²SCAN, with Bader's analysis of the density", "program": "our DFT code", "known_error": "In our tests on over 100 crystals, our DFT code's and VASP's mean charges of an element differed by 0.01 e in the median, and by about 0.3 e at most, in perchlorates, where our DFT code's match a calculation with all the electrons."}, "notes": ["Sites are numbered by element in the order of the structure's list, and are given only where an element's atoms differ by 0.05 e or more.", "A Bader charge is not an oxidation state: in a salt it's usually smaller, and in an alloy it also counts how the atoms share the space.", "Our own script averages the atoms' charges, and gives any maximum of the density on a bond between two like atoms of a non-metal or metalloid to those atoms.", "Electrons between the atoms, as in an electride, count as an atom's unless the density has a maximum there."], "values": {"mean_charges_e": {"Nb": 0.39, "Ga": -0.91}, "charges_of_unlike_sites_e": {"Nb1": 0.46, "Nb2": 0.49, "Nb3": 0.38, "Nb4": 0.25, "Ga1": -0.83, "Ga2": -0.95}, "mean_basin_volumes_Å3": {"Nb": 16.8, "Ga": 17.7}}, "structure": {"cell": {"a": 14.436, "b": 4.513, "c": 5.558, "beta": 109.77}, "sites": [["Nb", "2a", 0, 0, 0], ["Nb", "4i", 0.1982, 0, 0.7423], ["Nb", "4i", 0.3952, 0, 0.6182], ["Nb", "4i", 0.3982, 0, 0.1173], ["Ga", "2c", 0, 0, 0.5], ["Ga", "4i", 0.1982, 0, 0.2309]], "relaxed_in": "r²SCAN", "starting_structure": "a calculated one from the Alexandria database"}, "ground_state": {"method": "r²SCAN", "program": "our DFT code", "energy_above_hull_meV_per_atom": 75, "magnetic_order": "none"}, "run_times": {"this_property": ["Our DFT code, r²SCAN single point with Bader charges (10 atoms, 540 k-points): 16 s on 16 vCPUs (AMD EPYC)."]}}